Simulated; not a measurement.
{"what": "The passage of one Cu atom through monolayer GaSe with one Se vacancy in the upper face.", "series": ["Metals through monolayer GaSe with one Se vacancy in the upper face (the metal changes)", "Cu through openings in monolayer GaSe (the opening changes)", "Cu through sheets with one chalcogen vacancy in the upper face (the sheet changes)"], "method": "Plane-wave PAW DFT in our DFT code, with a smooth cutoff about 450 eV, Gaussian smearing of 0.01 eV, a dipole correction and a search for lower electronic states at each minimum and top. Structures, and every value that names no other method, are from r²SCAN+rVV10 on Γ alone, at its own lattice constant. The values of HSE06+rVV10, rev-vdW-DF2, RPBE are single points at those structures, and not their own minima or saddles. HSE06's rVV10 has our DFT code's own fitted damping. RPBE has no dispersion. Each value under energies includes the change that r²SCAN+rVV10 gave on a Γ-centred 3×3 k-mesh. The periodic cell is neutral, with one guest, and the sheet free-standing, with no substrate, metal film or field. Energies are static, with no zero-point or thermal terms, and with collinear spin and no spin–orbit coupling.", "search": "The learned potential PET-MAD-S 1.6 proposed the structures: it dropped the atom on up to ten spots of each face (or of one, where they're alike) and put it at 16 random places in the sheet, all within 2.8 Å of the defect's middle, and relaxed 6 ways through, of which 3 had their minima relaxed in DFT. The minima and tops given here were then relaxed in r²SCAN+rVV10, with every atom free and the cell fixed, the tops by a climbing elastic band. The atom was also dropped into the widest channel, and straight over the potential's best landing, in r²SCAN+rVV10 itself. The path is the lowest over all those hops, which may be joined through copies by symmetry. Hops that looked far lower than the highest weren't climbed. No path was tried on which the atom stays behind in place of one of the sheet's, so a lower route may exist.", "lab_check": "The barriers are unchecked, as we found no measured one for a metal's passage through a known opening. Against related measurements, mostly on supported sheets or bulk crystals, r²SCAN+rVV10 missed two of our marks. Taking a top under the free atom's energy plus 0.3 eV as passable, it gave 4 of 5 reported outcomes (3 of them inferred with DFT's help), but not the only one that was blocked, Au at bilayer silica. For K on graphene it gave a binding 46% (0.46 eV) stronger, and a height just over 7% lower, than those on graphite, against marks of 25% and 7%. It met our marks on 6 bond lengths in graphene's holes (1.2% off on average; 4 are EXAFS fits of N-doped carbon powders) and on adatoms' sites and magnetism (5 of 6 right, but not Co's site).", "known_errors": "The search can miss a lower path or minimum. A second one, with other random starts and twice the effort, moved 5 of 58 random cases' barriers by over 0.1 eV: one down by 0.4 eV (53%), and four up by 8 to 14%. Another learned potential led DFT to a barrier over 0.1 eV lower in 2 of 27 (by 4 to 5%), and to such a deeper minimum in 1 of 28 (by 7% of its binding). Cells about twice as large moved 10 barriers by 0.05 eV on average (1.5% of their mean, but 45% of the smallest), and their binding energies by up to 7%, though the cases that depend most on the k-mesh weren't among them. In 4 cases VASP, on the same structures, differed by up to 0.02 eV in the barrier (at most 8%) and up to 0.13 eV in the binding energy (29% of that one).", "definitions": "A minimum counts if the guest has pulled none of the sheet's atoms from its place and lies within 3.6 Å of the defect's axis, or else only where no other was found. A landing is the lowest such one that an atom dropped from that side relaxed into, which can lie within the sheet, or at which the proposed paths stopped at over 2.9 Å from the middle on that side, if the way from there has the same top. A barrier is the path's top over that landing, so it leaves out the energy to get away again afterwards. The binding energy is the free atom's and the empty sheet's, less that of the deepest minimum that counts, which needn't lie on the path. A height is over the sheet's middle plane, as that lies about the atom. The solid metal is fcc Cu. An atom is out of its place if it has lost over half of its bonds or, except at a landing, if the guest has taken its site. Such exchanges weren't searched for, and can lie much deeper.", "empty_sheet": {"cell": "Ga32Se31", "unstrained_lattice_constant_A": 3.751, "faces_are_alike": false, "widest_straight_channel_radius_to_the_nuclei_A": 2.03, "cell_moment_muB": {"r²SCAN+rVV10": 0.0, "HSE06+rVV10": 0.0, "rev-vdW-DF2": 0.0, "RPBE": 0.0}, "highest_filled_and_lowest_empty_level_from_the_upper_vacuum_eV": {"r²SCAN+rVV10": [-5.81, -3.96], "HSE06+rVV10": [-6.02, -3.8]}, "about": "This is the lowest form that was found from starts near the plain cut. One whose atoms have hopped to other sites could be lower.", "largest_move_as_the_opening_relaxed_A": 0.32}, "free_atom_moment_muB": {"r²SCAN+rVV10": 1.0, "HSE06+rVV10": 1.0, "rev-vdW-DF2": 1.0, "RPBE": 1.0}, "outcome": "A trap lies on the path, out of which the atom has to climb about 1.6 eV in r²SCAN+rVV10, more than the barrier from above. On the way from below the atom meets a trap, out of which it has to climb about 1.4 eV in r²SCAN+rVV10, more than the barrier from that side. In r²SCAN+rVV10 the opening holds the atom 2.3 eV more tightly than the perfect sheet does, so getting away costs more than passing.", "energies": {"barrier_from_above_eV": {"r²SCAN+rVV10": 1.34, "HSE06+rVV10": 1.19, "rev-vdW-DF2": 1.14, "RPBE": 1.1}, "barrier_from_below_eV": {"r²SCAN+rVV10": 0.13, "HSE06+rVV10": 0.06, "rev-vdW-DF2": 0.07, "RPBE": 0.05}, "binding_energy_eV": {"r²SCAN+rVV10": 3.41, "HSE06+rVV10": 2.8, "rev-vdW-DF2": 2.7, "RPBE": 2.06}, "top_over_the_free_atom_eV": {"r²SCAN+rVV10": -1.8, "HSE06+rVV10": -1.37, "rev-vdW-DF2": -1.42, "RPBE": -0.84}, "top_over_the_deepest_minimum_eV": {"r²SCAN+rVV10": 1.6, "HSE06+rVV10": 1.44, "rev-vdW-DF2": 1.28, "RPBE": 1.22}, "deepest_minimum_over_the_solid_metal_eV": {"r²SCAN+rVV10": 0.73}, "top_over_the_solid_metal_eV": {"r²SCAN+rVV10": 2.33}, "deepest_minimum_over_an_adatom_on_the_perfect_sheet_eV": {"r²SCAN+rVV10": -2.31, "HSE06+rVV10": -2.0, "rev-vdW-DF2": -1.73, "RPBE": -1.61}, "top_over_an_adatom_on_the_perfect_sheet_eV": {"r²SCAN+rVV10": -0.71, "HSE06+rVV10": -0.57, "rev-vdW-DF2": -0.44, "RPBE": -0.39}}, "agreement": {"barrier_from_above": "The 4 functionals span 0.24 eV (18% of r²SCAN+rVV10's value), and agree on the sign.", "binding_energy": "The 4 functionals span 1.35 eV (40% of r²SCAN+rVV10's value), and agree on the sign.", "top_over_the_free_atom": "The 4 functionals span 0.96 eV (53% of r²SCAN+rVV10's value), and agree on the sign."}, "landing_from_above": {"height_A": 2.19, "nearest_neighbours_A": {"Ga": [2.35, 2.37, 2.38]}, "guest_hirshfeld_moment_muB": 0.22, "guest_bader_charge_e": -0.17, "largest_move_of_a_sheet_atom_A": 0.41, "cell_moment_muB": {"r²SCAN+rVV10": 1.0, "HSE06+rVV10": 1.0, "rev-vdW-DF2": 1.0, "RPBE": 1.0}, "highest_filled_and_lowest_empty_level_from_the_upper_vacuum_eV": {"r²SCAN+rVV10": [-4.78, -4.18], "HSE06+rVV10": [-4.97, -4.03]}}, "landing_from_below": {"height_A": -2.18, "nearest_neighbours_A": {"Se": [2.32, 2.33, 2.35], "Ga": [2.46, 2.48, 2.57]}, "guest_hirshfeld_moment_muB": 0.01, "guest_bader_charge_e": 0.3, "largest_move_of_a_sheet_atom_A": 0.5, "cell_moment_muB": {"r²SCAN+rVV10": 1.0, "HSE06+rVV10": 1.0, "rev-vdW-DF2": 1.0, "RPBE": 1.0}, "highest_filled_and_lowest_empty_level_from_the_upper_vacuum_eV": {"r²SCAN+rVV10": [-4.95, -4.41], "HSE06+rVV10": [-5.1, -4.31]}}, "deepest_minimum": {"height_A": 0.25, "nearest_neighbours_A": {"Ga": [2.32, 2.37, 2.38, 2.57], "Se": [2.58]}, "guest_hirshfeld_moment_muB": 0.11, "guest_bader_charge_e": -0.16, "largest_move_of_a_sheet_atom_A": 0.33, "cell_moment_muB": {"r²SCAN+rVV10": 1.0, "HSE06+rVV10": 1.0, "rev-vdW-DF2": 1.0, "RPBE": 1.0}, "highest_filled_and_lowest_empty_level_from_the_upper_vacuum_eV": {"r²SCAN+rVV10": [-4.49, -4.03], "HSE06+rVV10": [-4.65, -3.92]}}, "top_of_the_path": {"height_A": -2.86, "nearest_neighbours_A": {"Se": [2.22, 2.26], "Ga": [2.42]}, "guest_hirshfeld_moment_muB": 0.0, "guest_bader_charge_e": 0.35, "sheet_bonds_opened": ["Ga–Se from 2.46 to 3.19 Å"], "largest_move_of_a_sheet_atom_A": 0.62, "cell_moment_muB": {"r²SCAN+rVV10": 1.0, "HSE06+rVV10": 1.0, "rev-vdW-DF2": 1.0, "RPBE": 1.0}, "highest_filled_and_lowest_empty_level_from_the_upper_vacuum_eV": {"r²SCAN+rVV10": [-4.98, -4.43], "HSE06+rVV10": [-5.14, -4.34]}, "energy_of_bending_the_sheet_alone_eV": 1.54}, "path": {"about": "From above to below, in r²SCAN+rVV10, without the finer mesh. Energies count from the landing from above, and the images' include the smearing's entropy.", "steps": [{"minimum_eV": 0.0, "height_A": 2.19, "nearest_neighbours_A": {"Ga": [2.35, 2.37, 2.38]}}, {"hop": "climbed", "top_eV": 0.16, "images_height_A": [2.19, 1.79, 1.27, 0.65, 0.25], "images_eV": [0.0, 0.07, 0.16, -0.03, -0.21], "images_cell_moment_muB": [1.0, 1.0, 1.0, 1.0, 1.0]}, {"minimum_eV": -0.21, "height_A": 0.25, "nearest_neighbours_A": {"Ga": [2.32, 2.37, 2.38, 2.57], "Se": [2.58]}}, {"hop": "climbed", "top_eV": 1.33, "images_height_A": [0.25, 0.18, -0.32, -1.02, -1.43, -1.26, -1.21, -1.14], "images_eV": [-0.21, -0.14, 0.59, 1.33, 1.21, 1.03, 0.49, -0.02], "images_cell_moment_muB": [1.0, 1.0, 1.0, 1.0, 1.0, 1.0, 1.0, 1.0]}, {"minimum_eV": -0.02, "height_A": -1.14, "nearest_neighbours_A": {"Ga": [2.34, 2.55], "Se": [2.4, 2.4, 2.41]}}, {"hop": "climbed", "top_eV": 1.21, "images_height_A": [-1.14, -1.21, -1.28, -2.02, -2.76], "images_eV": [-0.02, 0.44, 1.07, 1.21, 1.14], "images_cell_moment_muB": [1.0, 1.0, 1.0, 1.0, 1.0]}, {"minimum_eV": 1.14, "height_A": -2.76, "nearest_neighbours_A": {"Se": [2.29, 2.37, 2.37], "Ga": [2.4]}}, {"hop": "climbed", "top_eV": 1.39, "images_height_A": [-2.76, -2.99, -3.3, -3.39, -3.51], "images_eV": [1.14, 1.18, 1.37, 1.39, 1.36], "images_cell_moment_muB": [1.0, 1.0, 1.0, 1.0, 1.0]}, {"minimum_eV": 1.36, "height_A": -3.51, "nearest_neighbours_A": {"Se": [2.37, 2.4, 2.4], "Ga": [2.39]}}, {"hop": "climbed", "top_eV": 1.4, "images_height_A": [-3.51, -3.49, -3.43, -3.18, -2.86, -2.18], "images_eV": [1.36, 1.35, 1.27, 1.36, 1.4, 1.31], "images_cell_moment_muB": [1.0, 1.0, 1.0, 1.0, 1.0, 1.0], "its_dips_relaxed": [{"minimum_eV": 1.27, "height_A": -3.43, "nearest_neighbours_A": {"Se": [2.33, 2.4, 2.4], "Ga": [2.38]}}]}, {"minimum_eV": 1.31, "height_A": -2.18, "nearest_neighbours_A": {"Se": [2.32, 2.33, 2.35], "Ga": [2.46, 2.48, 2.57]}}], "crosses_this_far_from_the_axis_A": 0.1, "higher_paths_tops_eV": [1.57]}, "structures": {"about": "Cartesian positions in Å, from r²SCAN+rVV10, of the guest and of 24 of the sheet's atoms about its way.", "cell": [[15.003, 0.0, 0.0], [-7.501, 12.993, 0.0], [0.0, 0.0, 19.0]], "empty": ["Ga -1.61 0.93 1.16", "Ga -1.81 1.04 -1.29", "Se 0.00 0.00 -2.59", "Se -1.82 3.13 2.33", "Se -1.87 3.25 -2.37", "Ga 0.00 -1.85 1.16", "Ga 0.00 -2.09 -1.29", "Se 1.80 -3.14 2.33", "Se 1.88 -3.25 -2.37", "Ga 1.61 0.93 1.16", "Ga 1.81 1.04 -1.29", "Se 3.62 0.01 2.33", "Se 3.75 -0.01 -2.37", "Ga 0.00 4.33 1.22", "Ga 0.00 4.34 -1.21", "Se 1.82 3.13 2.33", "Se 1.87 3.25 -2.37", "Ga -5.58 1.08 1.24", "Se -3.62 0.01 2.33", "Se -3.75 -0.01 -2.37", "Ga -3.75 -2.16 1.22", "Ga -3.76 -2.17 -1.21", "Se -1.80 -3.14 2.33", "Se -1.88 -3.25 -2.37"], "landing_from_above": ["Cu -0.10 0.04 2.16", "Ga -1.95 1.15 1.22", "Ga -1.95 1.12 -1.22", "Se -0.05 0.02 -2.40", "Se -1.93 3.30 2.40", "Se -1.90 3.28 -2.42", "Ga 0.19 -2.09 1.18", "Ga 0.03 -2.15 -1.25", "Se 1.94 -3.27 2.41", "Se 1.90 -3.24 -2.40", "Ga 1.89 0.89 1.17", "Ga 1.86 1.04 -1.26", "Se 3.78 -0.04 2.40", "Se 3.75 -0.03 -2.39", "Ga -0.03 4.29 1.22", "Ga -0.02 4.32 -1.21", "Se 1.81 3.11 2.35", "Se 1.86 3.24 -2.36", "Ga -5.65 1.10 1.20", "Se -3.81 0.03 2.39", "Se -3.79 0.00 -2.41", "Ga -3.72 -2.12 1.22", "Ga -3.75 -2.14 -1.22", "Se -1.78 -3.13 2.35", "Se -1.87 -3.24 -2.36"], "landing_from_below": ["Cu -1.82 -1.05 -2.23", "Ga -1.16 0.71 1.23", "Ga -1.70 1.16 -1.15", "Se 0.21 -0.01 -2.68", "Se -1.78 3.10 2.33", "Se -1.85 3.25 -2.36", "Ga -0.19 -1.91 1.14", "Ga 0.14 -2.25 -1.30", "Se 1.72 -3.12 2.29", "Se 1.95 -3.33 -2.49", "Ga 1.54 1.15 1.22", "Ga 1.89 1.12 -1.22", "Se 3.55 0.05 2.31", "Se 3.77 0.02 -2.38", "Ga -0.01 4.36 1.25", "Ga 0.02 4.36 -1.19", "Se 1.87 3.29 2.40", "Se 1.88 3.29 -2.39", "Ga -5.53 1.07 1.32", "Se -3.53 -0.01 2.27", "Se -3.86 0.05 -2.40", "Ga -3.79 -2.17 1.21", "Ga -3.87 -2.23 -1.23", "Se -1.90 -3.24 2.34", "Se -1.95 -3.38 -2.52"], "deepest_minimum": ["Cu -0.06 0.04 0.29", "Ga -1.86 1.09 1.29", "Ga -1.87 1.07 -1.22", "Se 0.08 -0.05 -2.29", "Se -1.85 3.24 2.43", "Se -1.86 3.24 -2.35", "Ga -0.09 -2.16 1.20", "Ga 0.03 -2.38 -1.25", "Se 1.82 -3.19 2.36", "Se 1.95 -3.30 -2.49", "Ga 1.81 1.17 1.21", "Ga 2.06 1.15 -1.24", "Se 3.66 0.02 2.36", "Se 3.83 -0.03 -2.48", "Ga 0.01 4.33 1.24", "Ga 0.02 4.32 -1.19", "Se 1.88 3.28 2.42", "Se 1.87 3.29 -2.44", "Ga -5.62 1.08 1.25", "Se -3.72 -0.01 2.43", "Se -3.73 -0.01 -2.36", "Ga -3.74 -2.17 1.24", "Ga -3.73 -2.18 -1.20", "Se -1.89 -3.26 2.42", "Se -1.93 -3.27 -2.46"], "top_of_the_path": ["Cu -1.77 -0.44 -2.88", "Ga -1.08 0.63 1.29", "Ga -1.81 1.12 -1.03", "Se 0.44 -0.20 -2.86", "Se -1.77 3.07 2.30", "Se -1.87 3.20 -2.31", "Ga -0.20 -1.94 1.11", "Ga 0.10 -2.17 -1.34", "Se 1.72 -3.11 2.27", "Se 1.95 -3.37 -2.42", "Ga 1.57 1.17 1.15", "Ga 1.88 1.14 -1.30", "Se 3.54 0.06 2.28", "Se 3.80 0.02 -2.38", "Ga -0.02 4.35 1.24", "Ga 0.01 4.35 -1.19", "Se 1.88 3.29 2.37", "Se 1.87 3.32 -2.44", "Ga -5.55 1.07 1.34", "Se -3.56 -0.01 2.29", "Se -3.90 -0.04 -2.26", "Ga -3.80 -2.19 1.28", "Ga -3.82 -2.25 -1.15", "Se -1.88 -3.25 2.36", "Se -1.92 -3.21 -2.43"]}, "run_times": ["relaxation with r²SCAN+rVV10 in our DFT code (4 atoms): 10 s on 8 vCPUs (AMD EPYC).", "starting structures, relaxed by the learned potential PET-MAD-S 1.6 (63 atoms): 33 s on 4 vCPUs (AMD EPYC).", "r²SCAN+rVV10 relaxations in our DFT code, with searches for lower electronic states, 33 runs (63 to 64 atoms): 45 to 215 s each on 16 vCPUs (AMD EPYC).", "a search for resting places and paths, by the learned potential PET-MAD-S 1.6 (64 atoms): 912 s on 8 vCPUs (AMD EPYC).", "r²SCAN+rVV10 climbing elastic band in our DFT code, with a search for lower electronic states at its top, 13 runs (64 atoms): 461 to 1,220 s each on 16 vCPUs (AMD EPYC).", "single points in our DFT code, with searches for lower electronic states, by r²SCAN+rVV10, rev-vdW-DF2, RPBE, 6 runs (1 to 64 atoms): 31 to 628 s each on 16 vCPUs (AMD EPYC).", "HSE06+rVV10 single point in our DFT code, started from r²SCAN+rVV10's, with searches for lower electronic states, 6 runs (1 to 64 atoms): 22 to 44 s each on one H200.", "single points in our DFT code, with searches for lower electronic states, by r²SCAN+rVV10 (63 atoms): 36 s on 16 vCPUs (AMD EPYC).", "r²SCAN+rVV10 relaxation of the solid metal in our DFT code (1 atoms): 8 s on 8 vCPUs (AMD EPYC)."]}